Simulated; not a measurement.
{"series": "recombinative desorption, as the site changes (reaction: CH₃* + H* → CH₄(g); crystal: Ge; face: (110); cover of the other sites: H; site's atoms: Ge and Sn)", "what_changes": "the site", "about": "These values are gathered from the members' own records, and the series may have further members that aren't given here. A pair of members is compared in the methods that have both. The methods disagree on it if two put it in opposite orders, each by more than any stated margin, and it's otherwise too close to tell if one is within that margin. Signs are counted likewise. A percentage is null where the mean size is within the margin. Agreement between methods doesn't show that they're right.", "quantities": [{"quantity": "the barrier from the lowest earlier minimum on the surface to the saddle, in eV", "methods_and_checks": ["Plane-wave PAW DFT on slabs in the DFT code, with no zero-point terms. A learned potential proposed the structures, r²SCAN+rVV10 converged them, and any other method is a single point on those. This sort of step missed our check against measurements. Against 6 measured barriers to the desorption of H₂ from Si, Ge and diamond, and of HCl and HBr from Ge, with zero-point terms added and the lowest of our mechanisms for each, r²SCAN+rVV10 was off by 0.33 eV on average (15% of their mean size), and too high in 4. On the same structures the error was 0.34 eV (15%) in HSE06-D3(BJ), 0.43 eV (19%) in rev-vdW-DF2, 0.49 eV (21%) in RPBE. Of 8 differences over 0.3 eV between those cases, r²SCAN+rVV10 had the right sign in 8, and was off by 0.63 eV (39%) on average. Most of the references rest on desorption peaks with an assumed prefactor, and are uncertain by about 15%. The largest misses, on diamond, are each for one mechanism. RPBE has no dispersion term, so can put a state that dispersion binds, as it does a large adsorbed molecule, far too high. The methods' agreement is therefore also counted without it. A value “on a cluster” is a hybrid's on the slab, corrected to the named method on a cluster that is cut from it, and so isn't independent of that hybrid's."], "members": [{"member": "at two bonded surface atoms (Ge–CH₃ and Sn–H)", "note": "Its own record lists a doubt.", "r²SCAN+rVV10": 2.13, "CCSD(T) on a cluster": 2.35, "HSE06-D3(BJ)": 2.2, "rev-vdW-DF2": 1.84, "RPBE": 1.91, "ωB97M-V on a cluster": 2.43}, {"member": "at two top atoms that face each other across a trough (Ge–CH₃ and Sn–H)", "r²SCAN+rVV10": 2.12, "HSE06-D3(BJ)": 2.24, "rev-vdW-DF2": 1.84, "RPBE": 1.88, "ωB97M-V on a cluster": 2.55}], "agreement": {"margin": 0.03, "all methods but CCSD(T) on a cluster and RPBE and ωB97M-V on a cluster": {"on_each_member's_sign": {"agree": 2, "disagree": 0}, "on_each_pair's_order": {"agree": 0, "disagree": 0, "too_close_to_tell": 1}}, "all methods": {"on_each_member's_sign": {"agree": 2, "disagree": 0}, "on_each_pair's_order": {"agree": 0, "disagree": 0, "too_close_to_tell": 1}}, "HSE06-D3(BJ) against r²SCAN+rVV10": {"on_each_member's_sign": {"agree": 2, "disagree": 0}, "on_each_pair's_order": {"agree": 0, "disagree": 0, "too_close_to_tell": 1}, "mean_difference": 0.095, "mean_absolute_difference_as_percent_of_the_mean_size": 4.5, "mean_absolute_difference_in_changes_between_members_as_percent_of_their_mean_size": null}, "rev-vdW-DF2 against r²SCAN+rVV10": {"on_each_member's_sign": {"agree": 2, "disagree": 0}, "on_each_pair's_order": {"agree": 0, "disagree": 0, "too_close_to_tell": 1}, "mean_difference": -0.285, "mean_absolute_difference_as_percent_of_the_mean_size": 13.4, "mean_absolute_difference_in_changes_between_members_as_percent_of_their_mean_size": null}, "RPBE against r²SCAN+rVV10": {"on_each_member's_sign": {"agree": 2, "disagree": 0}, "on_each_pair's_order": {"agree": 0, "disagree": 0, "too_close_to_tell": 1}, "mean_difference": -0.23, "mean_absolute_difference_as_percent_of_the_mean_size": 10.8, "mean_absolute_difference_in_changes_between_members_as_percent_of_their_mean_size": null}, "ωB97M-V on a cluster against r²SCAN+rVV10": {"on_each_member's_sign": {"agree": 2, "disagree": 0}, "on_each_pair's_order": {"agree": 0, "disagree": 0, "too_close_to_tell": 1}, "mean_difference": 0.365, "mean_absolute_difference_as_percent_of_the_mean_size": 17.2, "mean_absolute_difference_in_changes_between_members_as_percent_of_their_mean_size": null}}}, {"quantity": "the largest rise on the whole way from the reactants to the products, any desorption included, in eV", "methods_and_checks": ["Plane-wave PAW DFT on slabs in the DFT code, with no zero-point terms. A learned potential proposed the structures, r²SCAN+rVV10 converged them, and any other method is a single point on those. This sort of step missed our check against measurements. Against 6 measured barriers to the desorption of H₂ from Si, Ge and diamond, and of HCl and HBr from Ge, with zero-point terms added and the lowest of our mechanisms for each, r²SCAN+rVV10 was off by 0.33 eV on average (15% of their mean size), and too high in 4. On the same structures the error was 0.34 eV (15%) in HSE06-D3(BJ), 0.43 eV (19%) in rev-vdW-DF2, 0.49 eV (21%) in RPBE. Of 8 differences over 0.3 eV between those cases, r²SCAN+rVV10 had the right sign in 8, and was off by 0.63 eV (39%) on average. Most of the references rest on desorption peaks with an assumed prefactor, and are uncertain by about 15%. The largest misses, on diamond, are each for one mechanism. RPBE has no dispersion term, so can put a state that dispersion binds, as it does a large adsorbed molecule, far too high. The methods' agreement is therefore also counted without it. A value “on a cluster” is a hybrid's on the slab, corrected to the named method on a cluster that is cut from it, and so isn't independent of that hybrid's."], "members": [{"member": "at two bonded surface atoms (Ge–CH₃ and Sn–H)", "note": "Its own record lists a doubt.", "r²SCAN+rVV10": 2.13, "CCSD(T) on a cluster": 2.35, "HSE06-D3(BJ)": 2.2, "rev-vdW-DF2": 1.84, "RPBE": 1.91, "ωB97M-V on a cluster": 2.43}, {"member": "at two top atoms that face each other across a trough (Ge–CH₃ and Sn–H)", "r²SCAN+rVV10": 2.12, "HSE06-D3(BJ)": 2.24, "rev-vdW-DF2": 1.84, "RPBE": 1.88, "ωB97M-V on a cluster": 2.55}], "agreement": {"margin": 0.03, "all methods but CCSD(T) on a cluster and RPBE and ωB97M-V on a cluster": {"on_each_member's_sign": {"agree": 2, "disagree": 0}, "on_each_pair's_order": {"agree": 0, "disagree": 0, "too_close_to_tell": 1}}, "all methods": {"on_each_member's_sign": {"agree": 2, "disagree": 0}, "on_each_pair's_order": {"agree": 0, "disagree": 0, "too_close_to_tell": 1}}, "HSE06-D3(BJ) against r²SCAN+rVV10": {"on_each_member's_sign": {"agree": 2, "disagree": 0}, "on_each_pair's_order": {"agree": 0, "disagree": 0, "too_close_to_tell": 1}, "mean_difference": 0.095, "mean_absolute_difference_as_percent_of_the_mean_size": 4.5, "mean_absolute_difference_in_changes_between_members_as_percent_of_their_mean_size": null}, "rev-vdW-DF2 against r²SCAN+rVV10": {"on_each_member's_sign": {"agree": 2, "disagree": 0}, "on_each_pair's_order": {"agree": 0, "disagree": 0, "too_close_to_tell": 1}, "mean_difference": -0.285, "mean_absolute_difference_as_percent_of_the_mean_size": 13.4, "mean_absolute_difference_in_changes_between_members_as_percent_of_their_mean_size": null}, "RPBE against r²SCAN+rVV10": {"on_each_member's_sign": {"agree": 2, "disagree": 0}, "on_each_pair's_order": {"agree": 0, "disagree": 0, "too_close_to_tell": 1}, "mean_difference": -0.23, "mean_absolute_difference_as_percent_of_the_mean_size": 10.8, "mean_absolute_difference_in_changes_between_members_as_percent_of_their_mean_size": null}, "ωB97M-V on a cluster against r²SCAN+rVV10": {"on_each_member's_sign": {"agree": 2, "disagree": 0}, "on_each_pair's_order": {"agree": 0, "disagree": 0, "too_close_to_tell": 1}, "mean_difference": 0.365, "mean_absolute_difference_as_percent_of_the_mean_size": 17.2, "mean_absolute_difference_in_changes_between_members_as_percent_of_their_mean_size": null}}}, {"quantity": "the reaction energy, in eV", "methods_and_checks": ["Plane-wave PAW DFT on slabs in the DFT code, with no zero-point terms. A learned potential proposed the structures, r²SCAN+rVV10 converged them, and any other method is a single point on those. This sort of step missed our check against measurements. Against 6 measured barriers to the desorption of H₂ from Si, Ge and diamond, and of HCl and HBr from Ge, with zero-point terms added and the lowest of our mechanisms for each, r²SCAN+rVV10 was off by 0.33 eV on average (15% of their mean size), and too high in 4. On the same structures the error was 0.34 eV (15%) in HSE06-D3(BJ), 0.43 eV (19%) in rev-vdW-DF2, 0.49 eV (21%) in RPBE. Of 8 differences over 0.3 eV between those cases, r²SCAN+rVV10 had the right sign in 8, and was off by 0.63 eV (39%) on average. Most of the references rest on desorption peaks with an assumed prefactor, and are uncertain by about 15%. The largest misses, on diamond, are each for one mechanism. RPBE has no dispersion term, so can put a state that dispersion binds, as it does a large adsorbed molecule, far too high. The methods' agreement is therefore also counted without it. A value “on a cluster” is a hybrid's on the slab, corrected to the named method on a cluster that is cut from it, and so isn't independent of that hybrid's."], "members": [{"member": "at two bonded surface atoms (Ge–CH₃ and Sn–H)", "note": "Its own record lists a doubt.", "r²SCAN+rVV10": 0.56, "CCSD(T) on a cluster": 0.65, "HSE06-D3(BJ)": 0.62, "rev-vdW-DF2": 0.16, "RPBE": -0.24, "ωB97M-V on a cluster": 0.74}, {"member": "at two top atoms that face each other across a trough (Ge–CH₃ and Sn–H)", "r²SCAN+rVV10": 0.92, "HSE06-D3(BJ)": 1.03, "rev-vdW-DF2": 0.48, "RPBE": 0.1, "ωB97M-V on a cluster": 1.42}], "agreement": {"margin": 0.03, "all methods but CCSD(T) on a cluster and RPBE and ωB97M-V on a cluster": {"on_each_member's_sign": {"agree": 2, "disagree": 0}, "on_each_pair's_order": {"agree": 1, "disagree": 0}}, "all methods": {"on_each_member's_sign": {"agree": 1, "disagree": 1}, "on_each_pair's_order": {"agree": 1, "disagree": 0}}, "HSE06-D3(BJ) against r²SCAN+rVV10": {"on_each_member's_sign": {"agree": 2, "disagree": 0}, "on_each_pair's_order": {"agree": 1, "disagree": 0}, "mean_difference": 0.085, "mean_absolute_difference_as_percent_of_the_mean_size": 11.5, "mean_absolute_difference_in_changes_between_members_as_percent_of_their_mean_size": 13.9}, "rev-vdW-DF2 against r²SCAN+rVV10": {"on_each_member's_sign": {"agree": 2, "disagree": 0}, "on_each_pair's_order": {"agree": 1, "disagree": 0}, "mean_difference": -0.42, "mean_absolute_difference_as_percent_of_the_mean_size": 56.8, "mean_absolute_difference_in_changes_between_members_as_percent_of_their_mean_size": 11.1}, "RPBE against r²SCAN+rVV10": {"on_each_member's_sign": {"agree": 1, "disagree": 1}, "on_each_pair's_order": {"agree": 1, "disagree": 0}, "mean_difference": -0.81, "mean_absolute_difference_as_percent_of_the_mean_size": 109.5, "mean_absolute_difference_in_changes_between_members_as_percent_of_their_mean_size": 5.6}, "ωB97M-V on a cluster against r²SCAN+rVV10": {"on_each_member's_sign": {"agree": 2, "disagree": 0}, "on_each_pair's_order": {"agree": 1, "disagree": 0}, "mean_difference": 0.34, "mean_absolute_difference_as_percent_of_the_mean_size": 45.9, "mean_absolute_difference_in_changes_between_members_as_percent_of_their_mean_size": 88.9}}}]}